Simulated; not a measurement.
{"formula": "Li4CuWO6", "space_group": "C2", "property": "electric field gradients and quadrupole couplings", "method": {"name": "r²SCAN+U (U = 3 eV on Cu and 3 eV on W)", "program": "dft", "known_error": "In our tests on 74 crystals, none a known magnet or with a U, 83 quadrupole couplings lay typically 10% from the measured ones, but small ones can be far off, and in four salts with nearly degenerate d orbitals Fe's Mössbauer splittings were mostly 1.6 to 3 times too large."}, "notes": ["The gradients are for atoms at rest. Vzz is the tensor's principal value of largest size. A coupling is the size of eQVzz/h, for the isotope's tabulated quadrupole moment Q (Stone, IAEA, INDC(NDS)-0833, 2021). A site's number counts its element's sites in the structure's order.", "Spin–orbit coupling is left out, which can move the gradients at and beside W. In our tests it moved some heavy elements' by next to nothing, and Bi's in Bi₂Se₃ by over half.", "We haven't compared a gradient at W with measurement, so the known error doesn't cover it.", "The gradients are those of the magnetic state, whose order, uneven filling of the orbitals or slight distortion can give a site a gradient or an asymmetry that the structure's symmetry forbids. Where it makes a site's atoms differ, the largest is given. An NQR line leaves out the hyperfine field of that order, which would split it.", "The remaining notes are on the crystal's structure and ground state.", "In our tests on ten oxides and oxychlorides of divalent Cu, the gap in r²SCAN with a U missed measured ones by 0.4 eV on average, and was from 1.0 too narrow to 0.4 too wide.", "r²SCAN+U can choose the wrong magnetic order, or give one to a crystal that really has none."], "caution": "Some of these results are doubtful; see the notes after them.", "structure": {"cell": {"a": 5.038, "b": 8.996, "c": 5.029, "beta": 107.73}, "sites": [["Li", "2a", 0, 0, 0], ["Li", "2a", 0, 0.324, 0], ["Li", "2a", 0, 0.6735, 0], ["Li", "2b", 0, 0.1742, 0.5], ["Cu", "2b", 0, 0.839, 0.5], ["W", "2b", 0, 0.5087, 0.5], ["O", "4c", 0.2258, 0.5004, 0.2593], ["O", "4c", 0.2347, 0.6518, 0.737], ["O", "4c", 0.2411, 0.348, 0.7214]], "relaxed_in": "r²SCAN+U (U = 3 eV on Cu and 3 eV on W)", "starting_structure": "a calculated one from the Open Quantum Materials Database"}, "values": {"sites": {"Li1": {"Vzz_1e21_V_per_m2": 0.041, "asymmetry": 0.46, "isotope": "7Li", "quadrupole_coupling_size_MHz": 0.04, "highest_NQR_line_MHz": 0.021}, "Li2": {"Vzz_1e21_V_per_m2": 0.049, "asymmetry": 0.07, "isotope": "7Li", "quadrupole_coupling_size_MHz": 0.047, "highest_NQR_line_MHz": 0.024}, "Li3": {"Vzz_1e21_V_per_m2": -0.088, "asymmetry": 0.49, "isotope": "7Li", "quadrupole_coupling_size_MHz": 0.085, "highest_NQR_line_MHz": 0.044}, "Li4": {"Vzz_1e21_V_per_m2": -0.05, "asymmetry": 0.09, "isotope": "7Li", "quadrupole_coupling_size_MHz": 0.049, "highest_NQR_line_MHz": 0.024}, "Cu": {"Vzz_1e21_V_per_m2": 21.9, "asymmetry": 0.09, "Vzz_axis": "towards a neighbouring O", "isotope": "63Cu", "quadrupole_coupling_size_MHz": 117, "highest_NQR_line_MHz": 58.4}, "W": {"Vzz_1e21_V_per_m2": -18.7, "asymmetry": 0.37}, "O1": {"Vzz_1e21_V_per_m2": 1.8, "asymmetry": 0.81, "isotope": "17O", "quadrupole_coupling_size_MHz": 1.12, "highest_NQR_line_MHz": 0.305}, "O2": {"Vzz_1e21_V_per_m2": -2.04, "asymmetry": 0.5, "isotope": "17O", "quadrupole_coupling_size_MHz": 1.27, "highest_NQR_line_MHz": 0.363}, "O3": {"Vzz_1e21_V_per_m2": -3.54, "asymmetry": 0.96, "isotope": "17O", "quadrupole_coupling_size_MHz": 2.19, "highest_NQR_line_MHz": 0.583}}}, "ground_state": {"method": "r²SCAN+U", "program": "dft", "energy_above_hull_meV_per_atom": 57, "magnetic_order": "ferromagnetic", "kind_of_order_is_decided_in_this_method": false}, "notes_on_the_results": {"notes": ["By Löwdin's projections, Cu's d orbitals hold 9.29 electrons, and dxy + dx²−y² − (dxz + dyz)/2 − dz² is +0.66, with z along the axis of Vzz. These counts move charge from anions to cations, so they compare only between sites with like neighbours, and to about 0.03 electron. A positive imbalance makes Vzz more positive, but uneven p orbitals, which aren't counted, often outweigh it.", "Where the asymmetry is near 1, Vzz's sign and axis say little.", "The remaining notes are on the crystal's structure and ground state.", "The magnetic order is undecided, since the lowest states are too close to rank with confidence.", "The gap depends on the order: in r²SCAN+U and on the same k-points, another state, with opposed spins and no net moment, has a gap that is 0.16 eV wider.", "The electrons with a U may settle in several states, and this is the lowest that a search found in this cell."]}, "run_times": {"this_property": ["r²SCAN+U single point with electric field gradients (12 atoms, 450 k-points, spin-polarised): 27 s on 16 vCPUs (Intel Xeon).", "r²SCAN+U single point (12 atoms, 450 k-points, spin-polarised): 37 s on 16 vCPUs (AMD EPYC).", "Together these used 17 vCPU-minutes."]}}